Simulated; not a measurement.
{"formula": "C2H5ClZn", "space_group": "Pbca", "property": "orbital make-up of the electronic states", "method": {"name": "r²SCAN+rVV10, with Löwdin's projections of the states", "program": "our DFT code", "known_error": "In our tests on 61 crystals, our DFT code and VASP agreed within 0.05 eV on a centre and 1 point on a share nine times in ten, but another choice of orbitals often changes a share by 10 to 60% of itself, and typically moves a centre by 0.1 eV, or by 0.3 for an early metal's d and 0.7 for a metal's p."}, "notes": ["Our DFT code projects the states on free atoms' orbitals, made orthogonal by Löwdin's method, and our own script averages over energy, so counts and shares are approximate.", "A shell's centre is the mean energy of the middle 80% of its filled states, over all its element's atoms, and its marks are the means around their 10% and 90% points. Its count includes its share of the bonds, so a formally empty shell has one too.", "In our tests against measurement (in arXiv:1505.05245 and arXiv:2007.11150), r²SCAN put the d states of Zn and Cd 1.6 to 3.2 eV too high.", "Energies are from the valence-band top, and states are counted down to −12 eV, or −17 for Zn 3d, C 2p and Cl 3p. A shell may have gaps between its marks, so its centre is a mean and needn't be a level. Weight in a distant band can pull a mark far out, and the centre too.", "The shares of the highest filled and the lowest empty state are means over any states that are degenerate with them. Those within 0.3 eV can differ, since a flatter band nearby can outweigh that state.", "The remaining notes are on the crystal's structure and ground state.", "The gap in r²SCAN+rVV10 is typically 20 to 30% too narrow, by our tests."], "caution": "Some of these results are doubtful; see the notes after them.", "values": {"filled_shells": {"Zn 3d": {"electrons_per_atom": 10.0, "centre_eV": -5.65, "lower_mark_eV": -6.1, "upper_mark_eV": -4.4}, "C 2p": {"electrons_per_atom": 3.5, "centre_eV": -3.37, "lower_mark_eV": -6.7, "upper_mark_eV": -0.4}, "H 1s": {"electrons_per_atom": 0.7, "centre_eV": -4.34, "lower_mark_eV": -9.5, "upper_mark_eV": -1.5}, "Cl 3p": {"electrons_per_atom": 5.7, "centre_eV": -3.44, "lower_mark_eV": -5.8, "upper_mark_eV": -2.0}}, "shares_within_0.3_eV_of_the_valence_band_top_percent": {"C 2p": 55, "Cl 3p": 11, "H 1s": 11, "Zn 3d": 3, "the rest": 19}, "shares_within_0.3_eV_of_the_conduction_band_bottom_percent": {"C 2p": 17, "Cl 3p": 5, "H 1s": 5, "Zn 3d": 1, "the rest": 72}, "shares_of_the_highest_filled_state_percent": {"C 2p": 55, "Cl 3p": 13, "H 1s": 10, "Zn 3d": 3, "the rest": 19}, "shares_of_the_lowest_empty_state_percent": {"C 2p": 17, "H 1s": 5, "Cl 3p": 4, "Zn 3d": 1, "the rest": 73}}, "structure": {"cell": {"a": 5.883, "b": 21.255, "c": 6.166}, "sites": [["Zn", "8c", 0.183, 0.1899, 0.0163], ["C", "8c", 0.1102, 0.1036, 0.9398], ["C", "8c", 0.248, 0.5556, 0.0642], ["H", "8c", 0.071, 0.5977, 0.5261], ["H", "8c", 0.0685, 0.5583, 0.0201], ["H", "8c", 0.1311, 0.0977, 0.7649], ["H", "8c", 0.1962, 0.0074, 0.0316], ["H", "8c", 0.2407, 0.0625, 0.2394], ["Cl", "8c", 0.1019, 0.2071, 0.4211]], "relaxed_in": "r²SCAN+rVV10", "starting_structure": "a measured one from the Crystallography Open Database"}, "ground_state": {"method": "r²SCAN+rVV10", "program": "our DFT code", "energy_above_hull_meV_per_atom": 103, "magnetic_order": "none"}, "notes_on_the_results": {"notes": ["The rest of the states lies in shells that aren't named, such as most elements' outer s, or in no orbital, as between the atoms. At the conduction-band bottom it is so large that the named shells are a poor description. Most metals' empty p shells aren't projected on, so their neighbours' counts and shares take in part of that weight.", "The remaining notes are on the crystal's structure and ground state.", "Its volume ends 7% smaller than in the measured structure from which it began. The calculation leaves out thermal and zero-point expansion."]}, "run_times": {"this_property": ["Our DFT code, r²SCAN+rVV10 single point with density of states (72 atoms, 60 k-points, 270-point k-mesh for the density of states): 91 s on 16 vCPUs (AMD EPYC)."]}}